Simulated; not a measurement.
{"molecule": "SiF3(NH3)", "what": "The cross section and rate for the ionisation of amminetrifluorosilicon by electrons, with its polarisability, in the gas", "formula": "H3F3NSi", "ligands": {"NH3": "ammine"}, "about": "Each species is calculated as one molecule in vacuum, in its lowest form found. Molecules are chosen to fill series, and some have never been made.", "series": ["The ions of MF3(NH3), in the gas", "The ions of SiFₙ(NH3), in the gas"], "method": {"structure": "The lowest form found of the neutral, a doublet, from starts that the learned potential OrbMol-v2 proposed. It was relaxed in ωB97X-D3(BJ), in PySCF.", "cross_section": "The binary-encounter-Bethe (BEB) model of Kim and Rudd (Phys. Rev. A 50, 3954), a formula with no fitted constant, on the binding and kinetic energies of Hartree–Fock orbitals from PySCF 2.15.1. Those are in def2-TZVP. The level with the largest share (96%) of the orbital that ωB97X-D3(BJ)'s ion lacks is moved to ωB97M-V's vertical ionisation energy, as is any that lies above that, and the others keep Hartree–Fock's energies, which are often too deep. The rates depend strongly on those levels, so they're rougher than the peak. It's the total over all the ions that a collision gives, but leaves out excitation followed by autoionisation. Orbitals of like energies are listed together. Atoms beyond Ne have that basis uncontracted, and SBKJC core potentials, after Huo and Kim (Chem. Phys. Lett. 319, 576). Ionisation from those cores is left out.", "on_G₀W₀'s_levels": "The same sum, on ωB97X-D3(BJ)'s orbitals in that basis, with their binding energies from PySCF's G₀W₀ (density-fitted, by analytic continuation), and with no level moved. Each estimates a band of the photoelectron spectrum, without spin–orbit coupling, though beyond about 20 eV a real band often breaks up into satellites. Levels that DFT puts deeper than 40 eV only keep DFT's energies, and are marked so. A level's make-up is Löwdin's, in the free atoms' orbitals. Each spin has levels of its own, which only roughly stand for the ion's multiplets.", "dipole_and_polarisability": "ωB97M-V without its VV10 term, in PySCF, with all electrons in x2c-TZVPPall and diffuse functions. The polarisability is the electronic part alone, from the dipole in small static fields."}, "checks_against_measurements": ["On 13 measured peak cross sections of main-group molecules (etchants, CO2 and halides of Si, Ga, Ge and Sn), BEB on Hartree–Fock's levels is off by a mean of 1.54 Å² (20.6%), and it misses the limits that were set beforehand (20% in values, 50% in their differences, and 85% of those with the right sign). Its mean signed error is -9.8%, and its largest is 3.71 Å². Its differences between related molecules are 38% off, and 10 of the 11 that are clearly not zero have the right sign. On those 13, BEB on G₀W₀'s levels is off by 22.7%, and misses the limits too. On 7 more (alcohols, oxides of nitrogen and C2H2), which are too few to judge, the two are off by 12.5% and 20.6%, or 16.1% and 19.5% with a rough value for SiMe4.", "The rates, and the cross sections away from the peak, aren't checked.", "On 240 measured photoelectron bands up to 20 eV, of 50 small closed-shell molecules with no metal (matched in order), G₀W₀ is off by a mean of 0.24 eV (1.6%) and at most 1.0 eV, which passes the limit of 3% that was set beforehand. On 58 measured first bands of closed shells, many with heavy atoms, G₀W₀ is off by a mean of 0.15 eV (1.3%) and at most 0.5 eV, which passes the limit of 3% that was set beforehand. Radicals' aren't checked.", "On 16 measured polarisabilities (of hydrides, halides, three metallocenes and OsO4), ωB97M-V is off by a mean of 0.31 Å³ (3.6%), which passes the limit of 6% that was set beforehand, as do its trends. It had no case like this one, so this counts as unchecked."], "vertical_ionisation_energy_eV": {"ωB97M-V": 8.09, "PBE0-D3(BJ)": 8.29, "r²SCAN-D4": 8.24, "B2GP-PLYP-D3(BJ)": 8.22, "CCSD(T)": 8.19}, "Hartree–Fock_orbitals_[binding_eV,kinetic_eV,electrons]": [[9.3, 33.7, 1, "moved to the ionisation energy"], [14.3, 51.3, 1], [15.3, 56.2, 1], [16.5, 86.3, 3], [17.0, 84.8, 3], [17.3, 81.5, 1], [17.8, 79.9, 3], [18.2, 74.1, 1], [18.9, 68.8, 4], [19.3, 73.9, 1], [19.6, 40.8, 2], [19.7, 44.6, 2], [21.0, 67.6, 1], [21.5, 63.9, 1], [33.4, 49.5, 2], [42.4, 104.7, 4], [43.2, 98.4, 2], [425.2, 601.8, 2], [714.8, 1013.4, 6]], "BEB_cross_section_Å²": {"10 eV": 0.207, "12 eV": 0.412, "15 eV": 0.672, "20 eV": 1.51, "30 eV": 4.03, "50 eV": 6.65, "70 eV": 7.69, "100 eV": 8.06, "200 eV": 7.14, "500 eV": 4.58, "1000 eV": 2.89}, "its_peak": {"eV": 102, "Å²": 8.06}, "BEB_rate_coefficient_for_Maxwellian_electrons_m³_per_s": {"kT = 2 eV": {"value": 2.1e-16, "with_the_methods'_highest_and_lowest_ionisation_energies": [1.9e-16, 2.1e-16]}, "kT = 3 eV": {"value": 1.2e-15, "with_the_methods'_highest_and_lowest_ionisation_energies": [1.1e-15, 1.2e-15]}, "kT = 5 eV": {"value": 7.1e-15, "with_the_methods'_highest_and_lowest_ionisation_energies": [6.8e-15, 7.1e-15]}, "kT = 10 eV": {"value": 4.1e-14, "with_the_methods'_highest_and_lowest_ionisation_energies": [4e-14, 4.1e-14]}}, "on_G₀W₀'s_levels": {"G₀W₀_levels_[binding_eV,kinetic_eV,electrons,make-up]": [[8.4, 37.9, 1, "35% Si 3s, 29% Si 3p"], [13.2, 63.7, 1, "52% N 2p, 40% F 2p"], [13.8, 70.0, 1, "53% F 2p, 39% N 2p"], [14.3, 89.8, 2, "99% F 2p"], [14.7, 80.6, 2, "88% F 2p"], [15.0, 86.3, 2, "97% F 2p"], [15.6, 81.4, 4, "96% F 2p"], [16.3, 70.9, 1, "84% F 2p"], [16.8, 68.2, 2, "77% F 2p"], [17.1, 67.6, 1, "72% F 2p"], [17.2, 78.0, 2, "90% F 2p"], [18.7, 38.0, 4, "64% N 2p, 29% H 1s"], [19.2, 63.3, 2, "67% F 2p"], [29.7, 50.4, 2, "60% N 2s, 34% H 1s"], [36.1, 105.7, 2, "89% F 2s"], [37.0, 101.4, 4, "86% F 2s"], [393.9, 601.4, 2, "100% N 1s", "DFT's"], [673.0, 1012.8, 6, "100% F 1s", "DFT's"]], "BEB_cross_section_Å²": {"10 eV": 0.151, "12 eV": 0.331, "15 eV": 0.643, "20 eV": 2.06, "30 eV": 4.95, "50 eV": 7.89, "70 eV": 8.97, "100 eV": 9.3, "200 eV": 8.14, "500 eV": 5.18, "1000 eV": 3.25}, "its_peak": {"eV": 98, "Å²": 9.31}, "BEB_rate_coefficient_for_Maxwellian_electrons_m³_per_s": {"kT = 2 eV": 1.8e-16, "kT = 3 eV": 1.3e-15, "kT = 5 eV": 8.3e-15, "kT = 10 eV": 4.9e-14}, "agreement": "Its first level, at 8.37 eV, is 3% above ωB97M-V's vertical ionisation energy. Its peak is 15% above that on Hartree–Fock's levels, and its rate at kT = 3 eV is 1% above theirs."}, "in_ωB97M-V": {"dipole_moment_D": 5.85, "mean_polarisability_Å³": 6.56}, "atoms_in_ωB97X-D3(BJ)_Å": "Si 0.000 0.000 0.000; F 1.507 -0.378 0.455; F -0.847 -0.502 1.279; F 0.046 1.612 0.068; N -1.977 0.301 -0.920; H -1.897 0.764 -1.819; H -2.456 -0.584 -1.045; H -2.522 0.886 -0.293", "run_times": ["ωB97X-D3(BJ) relaxations of a neutral species, with its vibrations, and its single points in four functionals and with spin–orbit coupling, and its ions at that structure, its Hartree–Fock orbitals and its dipole in small fields, in PySCF (8 atoms): 514 s on 4 vCPUs (AMD EPYC).", "ωB97X-D3(BJ) single points of a neutral and its cation, with the neutral's Hartree–Fock orbitals and G0W0 levels, in PySCF (8 atoms): 38 s on 4 vCPUs (AMD EPYC)."]}